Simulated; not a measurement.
{"material": "amorphous Hf₉₀Lu₁₀ oxynitride with 50% N", "nominal_atomic_percent": {"Hf": 35.16, "Lu": 3.91, "N": 30.47, "O": 30.47}, "how_its_cells_were_made": "The learned potential PET-MAD-S 1.6 cooled 6 melts of about 98 atoms (starting temperature 4300 to 4500 K) at 95 to 300 K/ps, with its pressure corrected to DFT's, to 45% of their starting temperature, and then to 300 K in a few ps. VASP, in r²SCAN+rVV10 without spin, then relaxed each glass's atoms and volume at 0 K. Springs kept the hot anions from pairing. So fast a quench leaves more disorder than a real glass has, and the composition may really crystallise or unmix.", "cell": "Number 4 of 6. One cell's values scatter about the glass's.", "atoms_in_the_cell": {"Hf": 34, "Lu": 4, "N": 30, "O": 29}, "structure": {"method": "A learned potential's quench, last relaxed in r²SCAN+rVV10 by our DFT code.", "cubic_cell_side_angstrom": 10.864, "positions_angstrom": {"Hf": [[5.58, 10.18, 9.58], [4.07, 5.76, 2.16], [10.74, 0.9, 7.33], [8.78, 0.9, 4.57], [1.37, 2.67, 3.0], [9.72, 6.86, 6.25], [5.69, 10.26, 5.34], [2.29, 3.85, 8.72], [10.65, 3.9, 6.49], [2.14, 0.34, 10.57], [2.74, 2.01, 5.76], [7.82, 3.75, 5.36], [2.0, 7.08, 7.56], [10.34, 3.06, 0.04], [10.07, 5.54, 2.84], [8.25, 1.2, 9.61], [5.0, 8.56, 1.16], [10.48, 6.19, 10.53], [6.91, 6.77, 4.07], [4.68, 6.38, 9.91], [5.4, 1.9, 7.5], [7.84, 4.33, 8.59], [2.88, 10.4, 7.61], [10.51, 9.22, 9.42], [8.29, 9.56, 7.06], [5.03, 2.75, 10.73], [1.71, 8.4, 1.66], [0.93, 9.62, 5.01], [7.67, 7.5, 9.3], [5.05, 5.05, 6.94], [10.44, 0.39, 1.76], [3.86, 7.83, 4.68], [7.12, 0.57, 1.87], [9.32, 8.52, 1.73]], "Lu": [[7.45, 5.21, 0.95], [5.3, 3.11, 3.38], [3.87, 0.25, 2.75], [1.91, 5.41, 4.69]], "N": [[0.84, 7.83, 5.99], [9.3, 2.79, 9.05], [6.57, 3.46, 7.03], [9.29, 10.72, 8.47], [8.9, 1.38, 0.67], [5.28, 1.84, 1.61], [4.34, 0.6, 6.31], [8.67, 5.74, 9.82], [8.73, 10.39, 2.74], [9.58, 4.52, 1.18], [5.12, 7.42, 2.98], [9.3, 7.94, 7.94], [9.48, 2.34, 5.92], [7.33, 0.2, 5.95], [6.38, 9.99, 0.63], [1.56, 0.4, 6.15], [6.19, 1.42, 9.34], [7.35, 2.26, 3.91], [3.18, 9.87, 1.14], [3.76, 0.18, 9.25], [8.94, 5.01, 6.87], [6.75, 9.18, 8.28], [3.82, 3.28, 7.23], [1.12, 10.67, 8.79], [0.43, 9.79, 0.49], [10.85, 7.07, 1.58], [6.11, 5.95, 8.46], [9.03, 8.33, 10.65], [3.13, 1.92, 3.76], [0.99, 1.84, 1.01]], "O": [[6.09, 5.26, 5.2], [3.27, 7.12, 0.82], [3.51, 6.24, 5.95], [4.58, 8.4, 9.96], [0.73, 4.5, 9.99], [6.27, 6.95, 0.28], [8.17, 7.05, 2.4], [0.87, 7.45, 9.28], [6.76, 3.79, 10.41], [2.48, 7.05, 3.32], [10.64, 5.46, 4.9], [1.3, 3.32, 5.08], [8.3, 5.14, 3.92], [5.75, 8.23, 5.34], [3.07, 9.61, 4.36], [3.04, 2.57, 10.06], [3.33, 8.54, 7.17], [10.01, 10.35, 5.79], [4.33, 4.74, 0.29], [3.31, 5.68, 8.59], [5.78, 10.54, 3.38], [1.01, 2.63, 7.69], [1.24, 5.23, 7.18], [8.35, 7.8, 5.21], [1.0, 4.59, 2.75], [3.56, 4.5, 3.58], [5.94, 4.92, 2.45], [0.51, 9.42, 3.07], [10.75, 1.41, 3.52]]}}, "density": {"method": "The volume that VASP's r²SCAN+rVV10 gave after the learned potential's quench.", "known_error": "It was 4% from the measured density (root mean square) in 45 oxide glasses and dense films.", "g_per_cm3": 9.91}, "thermal_conductivity": {"method": "Calculated by the harmonic theory of Allen and Feldman, in r²SCAN+rVV10 without spin, by our plane-wave PAW DFT code. That relaxed the cell's atoms again at its volume, to 0.003 eV/Å, and found its force constants by perturbation theory, at 500 eV and Γ. They were interpolated to 4×4×4 wavevectors, with the long-ranged forces of the Born charges. A mode's diffusivity sums its couplings to the others by the heat flux, and we gave that sum's delta function a Gaussian's standard deviation of 1.1 meV, which is four spacings of the lower half of the modes. The modes have Bose–Einstein statistics, and the structure is frozen at every temperature. Anharmonicity, the long free paths of sound waves, any electrons' heat and a film's interfaces are left out.", "known_error": "It usually reads low, and it failed its check on films. For about 55 bulk oxide glasses at room temperature, it gave a median 0.8 of the measured value, and 0.65 to 1.1 for eight in ten. About a quarter of those were measured as diffusivities, which we multiplied by our own heat capacities. For 19 oxide and nitride films the median was 0.8 too, but that range was 0.5 to 1.6, and it predicted the changes between one laboratory's films no better than assuming none. In–Zn and In–Ga–Zn oxides read 0.45 to 0.75, and no oxide of Hf or Zr could be checked. Other temperatures are nearly unchecked, and the cold values can be much lower still, as Si₃N₄'s was at 100 K.", "cautions": ["Some of these results are doubtful; see the notes after them."], "at_300_k_w_per_m_k": 0.767, "along_x_y_and_z_at_300_k_w_per_m_k": [0.766, 0.791, 0.744], "by_temperature_w_per_m_k": {"100 K": 0.424, "150 K": 0.548, "200 K": 0.644, "250 K": 0.715, "300 K": 0.767, "400 K": 0.833, "500 K": 0.87, "600 K": 0.893}, "notes_on_the_results": {"cautions": ["In this cell, some interpolated modes away from Γ are imaginary, and are left out."]}}, "dielectric_response": {"method": "Perturbation theory in r²SCAN+rVV10 by our DFT code, on a shifted 2×2×2 mesh, with the ions' part from the harmonic modes at Γ. One soft mode can dominate that part in a cell.", "known_error": "These weren't themselves checked against measurements. In 356 oxide cells both constants were a median 2% above those of a method in VASP, whose static constant erred by about 25% against measured oxides. That one was 1.6 to 1.8 times too high for five of nine films with much La or Zr, and only 0.4 to 0.6 of the four highest measured constants, those of Nb₂O₅, SrTa₂O₆, LaLuO₃ and a bismuth borate.", "electronic_dielectric_constant": 5.89, "static_dielectric_constant": 28.9, "mean_born_charges_e": {"Hf": 4.77, "Lu": 3.72, "N": -3.3, "O": -2.7}}, "notes_on_the_results": {"remarks": ["1 of the 6 melts showed Bragg peaks at first, and ended amorphous only when cooled again, faster."]}, "run_times": ["r²SCAN+rVV10 relaxation, perturbation theory with a field and Allen–Feldman sums in our DFT code (97 atoms): 903 s on 16 vCPUs (AMD EPYC)."]}